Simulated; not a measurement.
{"series": "Binding of L, with a charge of −2, to give Ni(II) with 1 × L, at a net charge of 0", "what_changes": "the ligand L", "about": "These values are gathered from the members' own records, and the series may have further members that aren't given here. A pair of members is compared in the methods that have both. The methods disagree on it if two put it in opposite orders, each by more than any stated margin, and it's otherwise too close to tell if one is within that margin. Signs are counted likewise. A percentage is null where the mean size is within the margin. Agreement between methods doesn't show that they're right.", "quantities": [{"quantity": "log₁₀ K of binding, with 12 outer waters", "methods_and_checks": ["Single points in def2-TZVPD and SMD water, with any CCSD(T) in a local approximation (DLPNO) and near its basis limit, on B3LYP-D4's structures and vibrations of the lowest forms that a learned potential proposed, at 25 °C. Any CCSD(T) has ωB97M-V's outer waters. All methods share their arrangements, which scatter by about 6 kJ/mol a solute, so small differences between members may be chance. Against 553 binding constants that were measured, or follow from measured constants, ωB97M-V's values with 12 outer waters were 2.5 powers of ten off on average (50% of their mean size), with a mean error of +1.8. The other methods' average misses were: PBE0-D3(BJ) 3.3, r²SCAN-D4 2.9, CCSD(T) 2.5 (on 131). Between like-charged cases that differ only in the ion or the ligand, the 2741 changes were off by 67% of their measured mean size, and 92% of the 1754 of a power of ten or more had the right sign. Within one oxidation state, the 2708 changes were off by 67% of their measured mean size, and 92% of the 1736 of a power of ten or more had the right sign. The check of ωB97M-V, whose marks were 2 powers of ten, 50% and 85%, was missed."], "members": [{"member": "1-hydroxyethane-1,1-diphosphonate, as C₂H₆O₇P₂²⁻", "note": "[Ni(H₂O)₆]²⁺ + C₂H₆O₇P₂²⁻ ⇌ [Ni(C₂H₆O₇P₂)(H₂O)₄] + 2 H₂O.", "ωB97M-V": 7.7, "PBE0-D3(BJ)": 10.4, "r²SCAN-D4": 8.8}, {"member": "L-aspartate, as C₄H₅NO₄²⁻", "note": "[Ni(H₂O)₆]²⁺ + C₄H₅NO₄²⁻ ⇌ [Ni(C₄H₅NO₄)(H₂O)₃] + 3 H₂O.", "ωB97M-V": 13.5, "PBE0-D3(BJ)": 15.2, "r²SCAN-D4": 15.4}, {"member": "L-cysteinate, as C₃H₅NO₂S²⁻", "note": "[Ni(H₂O)₆]²⁺ + C₃H₅NO₂S²⁻ ⇌ [Ni(C₃H₅NO₂S)(H₂O)₃] + 3 H₂O.", "ωB97M-V": 14.8, "PBE0-D3(BJ)": 17.5, "r²SCAN-D4": 16.7}, {"member": "L-glutamate, as C₅H₇NO₄²⁻", "note": "[Ni(H₂O)₆]²⁺ + C₅H₇NO₄²⁻ ⇌ [Ni(C₅H₇NO₄)(H₂O)₃] + 3 H₂O.", "ωB97M-V": 9.5, "PBE0-D3(BJ)": 11.7, "r²SCAN-D4": 10.3}, {"member": "L-malate, as C₄H₄O₅²⁻", "note": "[Ni(H₂O)₆]²⁺ + C₄H₄O₅²⁻ ⇌ [Ni(C₄H₄O₅)(H₂O)₅] + H₂O.", "ωB97M-V": 8.3, "PBE0-D3(BJ)": 7.7, "r²SCAN-D4": 8.7}, {"member": "L-tartrate, as C₄H₄O₆²⁻", "note": "[Ni(H₂O)₆]²⁺ + C₄H₄O₆²⁻ ⇌ [Ni(C₄H₄O₆)(H₂O)₅] + H₂O.", "ωB97M-V": 6.2, "PBE0-D3(BJ)": 7.1, "r²SCAN-D4": 7.5}, {"member": "carbonate, as CO₃²⁻", "note": "[Ni(H₂O)₆]²⁺ + CO₃²⁻ ⇌ [Ni(CO₃)(H₂O)₄] + 2 H₂O.", "ωB97M-V": 8.6, "PBE0-D3(BJ)": 10.1, "r²SCAN-D4": 9.7}, {"member": "catecholate, as C₆H₄O₂²⁻", "note": "[Ni(H₂O)₆]²⁺ + C₆H₄O₂²⁻ ⇌ [Ni(C₆H₄O₂)(H₂O)₄] + 2 H₂O. Its record lists a doubt.", "ωB97M-V": 15.8, "PBE0-D3(BJ)": 16.2, "r²SCAN-D4": 15.2}, {"member": "dipicolinate, as C₇H₃NO₄²⁻", "note": "[Ni(H₂O)₆]²⁺ + C₇H₃NO₄²⁻ ⇌ [Ni(C₇H₃NO₄)(H₂O)₃] + 3 H₂O. Its record lists a doubt.", "ωB97M-V": 12.1, "PBE0-D3(BJ)": 14.7, "r²SCAN-D4": 14.5}, {"member": "iminodiacetate, as C₄H₅NO₄²⁻", "note": "[Ni(H₂O)₆]²⁺ + C₄H₅NO₄²⁻ ⇌ [Ni(C₄H₅NO₄)(H₂O)₃] + 3 H₂O. Its record lists a doubt.", "ωB97M-V": 13.3, "PBE0-D3(BJ)": 14.7, "r²SCAN-D4": 14.0}, {"member": "maleate, as C₄H₂O₄²⁻", "note": "[Ni(H₂O)₆]²⁺ + C₄H₂O₄²⁻ ⇌ [Ni(C₄H₂O₄)(H₂O)₅] + H₂O.", "ωB97M-V": 6.2, "PBE0-D3(BJ)": 7.8, "r²SCAN-D4": 7.3}, {"member": "malonate, as C₃H₂O₄²⁻", "note": "[Ni(H₂O)₆]²⁺ + C₃H₂O₄²⁻ ⇌ [Ni(C₃H₂O₄)(H₂O)₄] + 2 H₂O.", "ωB97M-V": 6.4, "PBE0-D3(BJ)": 7.7, "r²SCAN-D4": 7.4}, {"member": "oxalate, as C₂O₄²⁻", "note": "[Ni(H₂O)₆]²⁺ + C₂O₄²⁻ ⇌ [Ni(C₂O₄)(H₂O)₄] + 2 H₂O.", "ωB97M-V": 9.4, "PBE0-D3(BJ)": 9.4, "r²SCAN-D4": 9.8}, {"member": "phosphate, as HPO₄²⁻", "note": "[Ni(H₂O)₆]²⁺ + HPO₄²⁻ ⇌ [Ni(HPO₄)(H₂O)₅] + H₂O.", "ωB97M-V": 4.9, "PBE0-D3(BJ)": 6.2, "r²SCAN-D4": 5.4}, {"member": "phthalate, as C₈H₄O₄²⁻", "note": "[Ni(H₂O)₆]²⁺ + C₈H₄O₄²⁻ ⇌ [Ni(C₈H₄O₄)(H₂O)₅] + H₂O.", "ωB97M-V": 7.7, "PBE0-D3(BJ)": 8.2, "r²SCAN-D4": 8.2}, {"member": "pyrophosphate, as H₂P₂O₇²⁻", "note": "[Ni(H₂O)₆]²⁺ + H₂P₂O₇²⁻ ⇌ [Ni(H₂P₂O₇)(H₂O)₅] + H₂O.", "ωB97M-V": 5.3, "PBE0-D3(BJ)": 6.5, "r²SCAN-D4": 6.0}, {"member": "salicylate, as C₇H₄O₃²⁻", "note": "[Ni(H₂O)₆]²⁺ + C₇H₄O₃²⁻ ⇌ [Ni(C₇H₄O₃)(H₂O)₄] + 2 H₂O.", "ωB97M-V": 10.5, "PBE0-D3(BJ)": 12.0, "r²SCAN-D4": 11.8}, {"member": "succinate, as C₄H₄O₄²⁻", "note": "[Ni(H₂O)₆]²⁺ + C₄H₄O₄²⁻ ⇌ [Ni(C₄H₄O₄)(H₂O)₅] + H₂O.", "ωB97M-V": 7.0, "PBE0-D3(BJ)": 7.6, "r²SCAN-D4": 7.5}, {"member": "sulfate, as SO₄²⁻", "note": "[Ni(H₂O)₆]²⁺ + SO₄²⁻ ⇌ [Ni(SO₄)(H₂O)₅] + H₂O.", "ωB97M-V": 4.5, "PBE0-D3(BJ)": 5.2, "r²SCAN-D4": 5.0}, {"member": "sulfite, as SO₃²⁻", "note": "[Ni(H₂O)₆]²⁺ + SO₃²⁻ ⇌ [Ni(SO₃)(H₂O)₅] + H₂O.", "ωB97M-V": 7.0, "PBE0-D3(BJ)": 8.2, "r²SCAN-D4": 7.6}, {"member": "thioglycolate, as C₂H₂O₂S²⁻", "note": "[Ni(H₂O)₆]²⁺ + C₂H₂O₂S²⁻ ⇌ [Ni(C₂H₂O₂S)(H₂O)₄] + 2 H₂O.", "ωB97M-V": 7.2, "PBE0-D3(BJ)": 9.1, "r²SCAN-D4": 8.5}, {"member": "thiosulfate, as S₂O₃²⁻", "note": "[Ni(H₂O)₆]²⁺ + S₂O₃²⁻ ⇌ [Ni(S₂O₃)(H₂O)₅] + H₂O.", "ωB97M-V": 4.7, "PBE0-D3(BJ)": 7.2, "r²SCAN-D4": 6.6}], "agreement": {"margin": 0.5, "all methods": {"on_each_member's_sign": {"agree": 22, "disagree": 0}, "on_each_pair's_order": {"agree": 185, "disagree": 6, "too_close_to_tell": 40}}, "PBE0-D3(BJ) against ωB97M-V": {"on_each_member's_sign": {"agree": 22, "disagree": 0}, "on_each_pair's_order": {"agree": 187, "disagree": 6, "too_close_to_tell": 38}, "mean_difference": 1.35, "mean_absolute_difference_as_percent_of_the_mean_size": 16.3, "mean_absolute_difference_in_changes_between_members_as_percent_of_their_mean_size": 26.8}, "r²SCAN-D4 against ωB97M-V": {"on_each_member's_sign": {"agree": 22, "disagree": 0}, "on_each_pair's_order": {"agree": 201, "disagree": 2, "too_close_to_tell": 28}, "mean_difference": 0.968, "mean_absolute_difference_as_percent_of_the_mean_size": 11.8, "mean_absolute_difference_in_changes_between_members_as_percent_of_their_mean_size": 19.6}}}, {"quantity": "log₁₀ K of binding, with no outer waters", "methods_and_checks": ["Single points in def2-TZVPD and SMD water, with any CCSD(T) in a local approximation (DLPNO) and near its basis limit, on B3LYP-D4's structures and vibrations of the lowest forms that a learned potential proposed, at 25 °C. Each species' form was chosen by ωB97M-V, allowing for outer waters, and so needn't be its lowest without them, or in another method. Against 553 binding constants that were measured, or follow from measured constants, ωB97M-V's values with no outer waters were 9.3 powers of ten off on average (185% of their mean size), with a mean error of +9.3. The other methods' average misses were: PBE0-D3(BJ) 10.0, r²SCAN-D4 10.1, LC-ωPBE-D3(BJ) 10.4, CCSD(T) 9.1 (on 188). Between like-charged cases that differ only in the ion or the ligand, the 2741 changes were off by 121% of their measured mean size, and 93% of the 1754 of a power of ten or more had the right sign. Within one oxidation state, the 2708 changes were off by 120% of their measured mean size, and 93% of the 1736 of a power of ten or more had the right sign. The check of ωB97M-V, whose marks were 2 powers of ten, 50% and 85%, was missed."], "members": [{"member": "1-hydroxyethane-1,1-diphosphonate, as C₂H₆O₇P₂²⁻", "note": "[Ni(H₂O)₆]²⁺ + C₂H₆O₇P₂²⁻ ⇌ [Ni(C₂H₆O₇P₂)(H₂O)₄] + 2 H₂O.", "ωB97M-V": 15.6, "PBE0-D3(BJ)": 16.2, "r²SCAN-D4": 16.2, "LC-ωPBE-D3(BJ)": 16.2}, {"member": "L-aspartate, as C₄H₅NO₄²⁻", "note": "[Ni(H₂O)₆]²⁺ + C₄H₅NO₄²⁻ ⇌ [Ni(C₄H₅NO₄)(H₂O)₃] + 3 H₂O.", "ωB97M-V": 22.6, "PBE0-D3(BJ)": 23.3, "r²SCAN-D4": 23.4, "LC-ωPBE-D3(BJ)": 24.8}, {"member": "L-cysteinate, as C₃H₅NO₂S²⁻", "note": "[Ni(H₂O)₆]²⁺ + C₃H₅NO₂S²⁻ ⇌ [Ni(C₃H₅NO₂S)(H₂O)₃] + 3 H₂O.", "ωB97M-V": 28.1, "PBE0-D3(BJ)": 30.0, "r²SCAN-D4": 29.9, "LC-ωPBE-D3(BJ)": 32.4}, {"member": "L-glutamate, as C₅H₇NO₄²⁻", "note": "[Ni(H₂O)₆]²⁺ + C₅H₇NO₄²⁻ ⇌ [Ni(C₅H₇NO₄)(H₂O)₃] + 3 H₂O.", "ωB97M-V": 21.9, "PBE0-D3(BJ)": 22.8, "r²SCAN-D4": 22.6, "LC-ωPBE-D3(BJ)": 24.1}, {"member": "L-malate, as C₄H₄O₅²⁻", "note": "[Ni(H₂O)₆]²⁺ + C₄H₄O₅²⁻ ⇌ [Ni(C₄H₄O₅)(H₂O)₅] + H₂O.", "ωB97M-V": 12.2, "PBE0-D3(BJ)": 12.5, "r²SCAN-D4": 13.7, "LC-ωPBE-D3(BJ)": 11.8}, {"member": "L-tartrate, as C₄H₄O₆²⁻", "note": "[Ni(H₂O)₆]²⁺ + C₄H₄O₆²⁻ ⇌ [Ni(C₄H₄O₆)(H₂O)₅] + H₂O.", "ωB97M-V": 10.2, "PBE0-D3(BJ)": 10.5, "r²SCAN-D4": 11.5, "LC-ωPBE-D3(BJ)": 9.7}, {"member": "carbonate, as CO₃²⁻", "note": "[Ni(H₂O)₆]²⁺ + CO₃²⁻ ⇌ [Ni(CO₃)(H₂O)₄] + 2 H₂O.", "ωB97M-V": 17.5, "PBE0-D3(BJ)": 17.7, "r²SCAN-D4": 19.1, "LC-ωPBE-D3(BJ)": 17.8}, {"member": "catecholate, as C₆H₄O₂²⁻", "note": "[Ni(H₂O)₆]²⁺ + C₆H₄O₂²⁻ ⇌ [Ni(C₆H₄O₂)(H₂O)₄] + 2 H₂O. Its record lists a doubt.", "ωB97M-V": 25.6, "PBE0-D3(BJ)": 25.5, "r²SCAN-D4": 26.1, "LC-ωPBE-D3(BJ)": 26.7}, {"member": "dipicolinate, as C₇H₃NO₄²⁻", "note": "[Ni(H₂O)₆]²⁺ + C₇H₃NO₄²⁻ ⇌ [Ni(C₇H₃NO₄)(H₂O)₃] + 3 H₂O. Its record lists a doubt.", "ωB97M-V": 19.7, "PBE0-D3(BJ)": 20.6, "r²SCAN-D4": 21.2, "LC-ωPBE-D3(BJ)": 22.0}, {"member": "iminodiacetate, as C₄H₅NO₄²⁻", "note": "[Ni(H₂O)₆]²⁺ + C₄H₅NO₄²⁻ ⇌ [Ni(C₄H₅NO₄)(H₂O)₃] + 3 H₂O. Its record lists a doubt.", "ωB97M-V": 22.6, "PBE0-D3(BJ)": 23.1, "r²SCAN-D4": 23.3, "LC-ωPBE-D3(BJ)": 24.7}, {"member": "maleate, as C₄H₂O₄²⁻", "note": "[Ni(H₂O)₆]²⁺ + C₄H₂O₄²⁻ ⇌ [Ni(C₄H₂O₄)(H₂O)₅] + H₂O.", "ωB97M-V": 12.2, "PBE0-D3(BJ)": 12.8, "r²SCAN-D4": 14.0, "LC-ωPBE-D3(BJ)": 12.0}, {"member": "malonate, as C₃H₂O₄²⁻", "note": "[Ni(H₂O)₆]²⁺ + C₃H₂O₄²⁻ ⇌ [Ni(C₃H₂O₄)(H₂O)₄] + 2 H₂O.", "ωB97M-V": 14.6, "PBE0-D3(BJ)": 14.9, "r²SCAN-D4": 15.5, "LC-ωPBE-D3(BJ)": 15.3}, {"member": "oxalate, as C₂O₄²⁻", "note": "[Ni(H₂O)₆]²⁺ + C₂O₄²⁻ ⇌ [Ni(C₂O₄)(H₂O)₄] + 2 H₂O.", "ωB97M-V": 15.4, "PBE0-D3(BJ)": 15.1, "r²SCAN-D4": 15.9, "LC-ωPBE-D3(BJ)": 15.8}, {"member": "phosphate, as HPO₄²⁻", "note": "[Ni(H₂O)₆]²⁺ + HPO₄²⁻ ⇌ [Ni(HPO₄)(H₂O)₅] + H₂O.", "ωB97M-V": 14.0, "PBE0-D3(BJ)": 15.1, "r²SCAN-D4": 15.6, "LC-ωPBE-D3(BJ)": 14.4}, {"member": "phthalate, as C₈H₄O₄²⁻", "note": "[Ni(H₂O)₆]²⁺ + C₈H₄O₄²⁻ ⇌ [Ni(C₈H₄O₄)(H₂O)₅] + H₂O.", "ωB97M-V": 12.4, "PBE0-D3(BJ)": 13.3, "r²SCAN-D4": 14.0, "LC-ωPBE-D3(BJ)": 12.2}, {"member": "pyrophosphate, as H₂P₂O₇²⁻", "note": "[Ni(H₂O)₆]²⁺ + H₂P₂O₇²⁻ ⇌ [Ni(H₂P₂O₇)(H₂O)₅] + H₂O.", "ωB97M-V": 11.4, "PBE0-D3(BJ)": 12.3, "r²SCAN-D4": 12.7, "LC-ωPBE-D3(BJ)": 11.9}, {"member": "salicylate, as C₇H₄O₃²⁻", "note": "[Ni(H₂O)₆]²⁺ + C₇H₄O₃²⁻ ⇌ [Ni(C₇H₄O₃)(H₂O)₄] + 2 H₂O.", "ωB97M-V": 20.4, "PBE0-D3(BJ)": 20.8, "r²SCAN-D4": 21.5, "LC-ωPBE-D3(BJ)": 21.1}, {"member": "succinate, as C₄H₄O₄²⁻", "note": "[Ni(H₂O)₆]²⁺ + C₄H₄O₄²⁻ ⇌ [Ni(C₄H₄O₄)(H₂O)₅] + H₂O.", "ωB97M-V": 13.6, "PBE0-D3(BJ)": 14.2, "r²SCAN-D4": 15.5, "LC-ωPBE-D3(BJ)": 13.2}, {"member": "sulfate, as SO₄²⁻", "note": "[Ni(H₂O)₆]²⁺ + SO₄²⁻ ⇌ [Ni(SO₄)(H₂O)₅] + H₂O.", "ωB97M-V": 10.8, "PBE0-D3(BJ)": 11.7, "r²SCAN-D4": 12.4, "LC-ωPBE-D3(BJ)": 11.0}, {"member": "sulfite, as SO₃²⁻", "note": "[Ni(H₂O)₆]²⁺ + SO₃²⁻ ⇌ [Ni(SO₃)(H₂O)₅] + H₂O.", "ωB97M-V": 16.5, "PBE0-D3(BJ)": 17.7, "r²SCAN-D4": 18.8, "LC-ωPBE-D3(BJ)": 17.0}, {"member": "thioglycolate, as C₂H₂O₂S²⁻", "note": "[Ni(H₂O)₆]²⁺ + C₂H₂O₂S²⁻ ⇌ [Ni(C₂H₂O₂S)(H₂O)₄] + 2 H₂O.", "ωB97M-V": 22.6, "PBE0-D3(BJ)": 24.4, "r²SCAN-D4": 24.7, "LC-ωPBE-D3(BJ)": 25.6}, {"member": "thiosulfate, as S₂O₃²⁻", "note": "[Ni(H₂O)₆]²⁺ + S₂O₃²⁻ ⇌ [Ni(S₂O₃)(H₂O)₅] + H₂O.", "ωB97M-V": 11.3, "PBE0-D3(BJ)": 13.6, "r²SCAN-D4": 14.0, "LC-ωPBE-D3(BJ)": 13.4}], "agreement": {"margin": 0.5, "all methods": {"on_each_member's_sign": {"agree": 22, "disagree": 0}, "on_each_pair's_order": {"agree": 204, "disagree": 4, "too_close_to_tell": 23}}, "PBE0-D3(BJ) against ωB97M-V": {"on_each_member's_sign": {"agree": 22, "disagree": 0}, "on_each_pair's_order": {"agree": 209, "disagree": 2, "too_close_to_tell": 20}, "mean_difference": 0.768, "mean_absolute_difference_as_percent_of_the_mean_size": 4.8, "mean_absolute_difference_in_changes_between_members_as_percent_of_their_mean_size": 11.5}, "r²SCAN-D4 against ωB97M-V": {"on_each_member's_sign": {"agree": 22, "disagree": 0}, "on_each_pair's_order": {"agree": 210, "disagree": 0, "too_close_to_tell": 21}, "mean_difference": 1.38, "mean_absolute_difference_as_percent_of_the_mean_size": 8.2, "mean_absolute_difference_in_changes_between_members_as_percent_of_their_mean_size": 11.6}, "LC-ωPBE-D3(BJ) against ωB97M-V": {"on_each_member's_sign": {"agree": 22, "disagree": 0}, "on_each_pair's_order": {"agree": 212, "disagree": 4, "too_close_to_tell": 15}, "mean_difference": 0.995, "mean_absolute_difference_as_percent_of_the_mean_size": 6.8, "mean_absolute_difference_in_changes_between_members_as_percent_of_their_mean_size": 23.1}}}, {"quantity": "the product's shortest bond from the centre to that ligand, in Å", "methods_and_checks": ["B3LYP-D4 in C-PCM water, with no outer waters. Each species' form was chosen by ωB97M-V, allowing for outer waters, and so needn't be its lowest without them, or in another method."], "members": [{"member": "1-hydroxyethane-1,1-diphosphonate, as C₂H₆O₇P₂²⁻", "note": "In [Ni(C₂H₆O₇P₂)(H₂O)₄].", "B3LYP-D4": 2.074}, {"member": "L-aspartate, as C₄H₅NO₄²⁻", "note": "In [Ni(C₄H₅NO₄)(H₂O)₃].", "B3LYP-D4": 2.041}, {"member": "L-cysteinate, as C₃H₅NO₂S²⁻", "note": "In [Ni(C₃H₅NO₂S)(H₂O)₃].", "B3LYP-D4": 2.084}, {"member": "L-glutamate, as C₅H₇NO₄²⁻", "note": "In [Ni(C₅H₇NO₄)(H₂O)₃].", "B3LYP-D4": 2.041}, {"member": "L-malate, as C₄H₄O₅²⁻", "note": "In [Ni(C₄H₄O₅)(H₂O)₅].", "B3LYP-D4": 2.038}, {"member": "L-tartrate, as C₄H₄O₆²⁻", "note": "In [Ni(C₄H₄O₆)(H₂O)₅].", "B3LYP-D4": 2.052}, {"member": "carbonate, as CO₃²⁻", "note": "In [Ni(CO₃)(H₂O)₄].", "B3LYP-D4": 2.057}, {"member": "catecholate, as C₆H₄O₂²⁻", "note": "In [Ni(C₆H₄O₂)(H₂O)₄].", "B3LYP-D4": 1.998}, {"member": "dipicolinate, as C₇H₃NO₄²⁻", "note": "In [Ni(C₇H₃NO₄)(H₂O)₃].", "B3LYP-D4": 1.974}, {"member": "iminodiacetate, as C₄H₅NO₄²⁻", "note": "In [Ni(C₄H₅NO₄)(H₂O)₃].", "B3LYP-D4": 2.04}, {"member": "maleate, as C₄H₂O₄²⁻", "note": "In [Ni(C₄H₂O₄)(H₂O)₅].", "B3LYP-D4": 2.051}, {"member": "malonate, as C₃H₂O₄²⁻", "note": "In [Ni(C₃H₂O₄)(H₂O)₄].", "B3LYP-D4": 2.011}, {"member": "oxalate, as C₂O₄²⁻", "note": "In [Ni(C₂O₄)(H₂O)₄].", "B3LYP-D4": 2.03}, {"member": "phosphate, as HPO₄²⁻", "note": "In [Ni(HPO₄)(H₂O)₅].", "B3LYP-D4": 2.031}, {"member": "phthalate, as C₈H₄O₄²⁻", "note": "In [Ni(C₈H₄O₄)(H₂O)₅].", "B3LYP-D4": 2.016}, {"member": "pyrophosphate, as H₂P₂O₇²⁻", "note": "In [Ni(H₂P₂O₇)(H₂O)₅].", "B3LYP-D4": 2.057}, {"member": "salicylate, as C₇H₄O₃²⁻", "note": "In [Ni(C₇H₄O₃)(H₂O)₄].", "B3LYP-D4": 1.973}, {"member": "succinate, as C₄H₄O₄²⁻", "note": "In [Ni(C₄H₄O₄)(H₂O)₅].", "B3LYP-D4": 2.04}, {"member": "sulfate, as SO₄²⁻", "note": "In [Ni(SO₄)(H₂O)₅].", "B3LYP-D4": 2.056}, {"member": "sulfite, as SO₃²⁻", "note": "In [Ni(SO₃)(H₂O)₅].", "B3LYP-D4": 2.037}, {"member": "thioglycolate, as C₂H₂O₂S²⁻", "note": "In [Ni(C₂H₂O₂S)(H₂O)₄].", "B3LYP-D4": 2.026}, {"member": "thiosulfate, as S₂O₃²⁻", "note": "In [Ni(S₂O₃)(H₂O)₅].", "B3LYP-D4": 2.42}]}]}